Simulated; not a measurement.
{"film": "amorphous In–Ga–Zn oxide (In:Ga:Zn = 5:1:3)", "defect": "an oxygen vacancy", "method": "Plane-wave PAW DFT in VASP 6.6.1, with the potentials In_d, Ga_d_GW, Zn, O and H, at 450 eV, in a periodic amorphous cell of about 72 metal atoms, made self-consistent at the one k-point (¼, ¼, ¼). Each run begins with a rough one in PBEsol, which in a charged cell gives a BRMIX warning, as it starts from neutral atoms. Every run is a single point at a structure that r²SCAN relaxed in our DFT code, in a cell that a learned potential had quenched. A defect's structure is a minimum from a search about one site. It needn't be the lowest there, nor its charge the stable one. The cell has one defect for about 100 O, and a uniform background cancels any charge. Its O are matched to the perfect film's by the least movement, which also names any vacant site, and a distance from the defect is from the nearest of that site and its H. r²SCAN and LAK are meta-GGAs, and HSE06 is a screened hybrid. A quadrupole coupling, as NMR sees it, is C_Q = eQV_zz/h, where V_zz is the largest principal value in size of the electric field gradient at the nucleus, with the atoms at rest and no spin. η is that tensor's asymmetry, from 0 to 1, and near 1 the sign of C_Q means little. Q is 2.85783 for ²H, −25.58 for ¹⁷O, 772 for ¹¹⁵In, 107 for ⁷¹Ga and 122 for ⁶⁷Zn, in mb (Pyykkö, Mol. Phys. 116, 1328, 2018), the last good to 8%. The cores are frozen, so their polarisation is left out. The atoms described are any H, any hydroxyl's O, the nearest metal to any H on metal and, where electrons are trapped, the nearby metal or pair of metals whose spheres gain most s electrons in r²SCAN. Beside an H, those must also match the metals that hold the electrons in our DFT code. If that leaves no O or no metal, the most changed one is added, which is that within 4 Å whose 1s level the defect moves most, up or down. In, Ga and Zn count as bonded to O within 2.65, 2.35 and 2.5 Å, and to H within 2.45, 2.2 and 2.25, and H to O within 1.3.", "film's_making": "The film is modelled by 6 cubic, periodic and stoichiometric cells of 168 atoms, with no surface and no hydrogen of their own. A learned potential cooled each from a melt, at 10 K/ps from 1,900 to 700 K, at no pressure. 2 more of this film's cells were dropped for beginning to crystallise. r²SCAN relaxed the cells to zero pressure, though a cube keeps a shear stress of about 1 GPa, and aged them: it put a vacancy (neutral, and +2) or a proton at each O, or a hydride beside each metal atom, relaxed, undid that and relaxed again, and kept any form that was over 0.04 eV lower with no O–O or metal–metal bond. A wider search can still find lower ones. A sputtered or ALD film isn't made so, and its structure may differ.", "known_errors": "Against PySCF's r²SCAN with all electrons in 11 small molecules, the gradients at In, Ga and Zn were on average 10 to 12% too small with the usual potentials, and 2 to 4% with semicore ones, which free the next s and p shells. With either they were about 4% too small at O, and 3% too large at H. In four cells of amorphous InGaZnO₄, semicore potentials raised In's by 10%, Ga's by 9% and Zn's by 4%. No value here is corrected for that. In five defects' cells with the usual potentials, a cutoff of 600 eV or four k-points moved an element's in r²SCAN by under 1% on average. No larger cell was tried, and no second code has repeated a film.", "lab_check": "Against seven measured couplings of Zn, Ga and O in crystalline oxides and hydroxides, r²SCAN's median miss was 20%, which misses our bar of 15%, LAK's 20% and HSE06's 18%. r²SCAN's were 20 to 26% too small at three Ga, 43% at the one Zn, and up to 17% too large at three O. With semicore potentials, which we tried afterwards, its median miss was 18%. We found none at In or H, or in a film.", "series": "Quadrupole couplings: oxygen vacancies in amorphous In–Ga–Zn oxide (In:Ga:Zn = 5:1:3)", "cell": {"name": "cell 5, site 160", "atoms_with_no_defect": "In40 Ga8 Zn24 O96", "side_Å": 12.97, "film's_density_g/cm³": 6.31}, "charge": "0", "metals_about_the_vacant_site_in_the_perfect_film": "In2GaZn", "atoms_within_4_Å_of_the_defect_or_described_below,_by_their_numbers_in_this_cell,_xyz_in_Å": "the vacant site: 0.00 0.00 0.00; In 1: -1.29 0.86 -0.69; In 14: 1.72 0.81 -0.36; Zn 49: -0.41 1.22 2.25; O 108: -0.91 -0.59 2.43; O 164: -1.40 2.21 1.00; O 156: -2.85 -0.38 0.04; O 134: 1.51 -0.35 -2.63; Ga 46: -2.40 -1.34 1.55; O 97: -0.51 -2.64 -1.76; O 152: 1.43 -2.82 0.72; Ga 43: -0.15 -3.25 -0.14; In 22: -0.43 -1.07 -3.07; O 132: 1.23 3.12 0.18; O 126: 3.38 -0.63 -0.24; O 111: -1.65 -3.01 0.95; O 81: -1.80 2.30 -2.10; O 91: -2.33 -0.37 -2.72; O 112: 3.03 1.28 1.51; O 72: 2.69 2.03 -1.88; Ga 41: 3.01 -2.43 -0.29; O 137: 1.03 1.95 3.21", "nuclei": [{"nucleus": "¹⁷O of atom 91", "is": "the most changed O within 4 Å", "neighbours_(and_how_many_O_each_metal_has)": "Zn at 1.92 Å (4 O), In at 2.06 Å (5 O), In at 2.18 Å (5 O), In at 2.59 Å (4 O)", "from_the_defect_Å": 3.6, "in_the_perfect_film": "Zn at 1.98 Å (4 O), In at 2.10 Å (5 O), In at 2.26 Å (5 O), In at 2.28 Å (5 O)", "moved_from_there_Å": 0.15, "in_the_perfect_film_in_r²SCAN": {"C_Q_MHz": -1.21, "η": 0.82}, "C_Q_MHz": {"r²SCAN": 3.04, "LAK": 2.78, "HSE06": 3.22}, "η": {"r²SCAN": 0.34, "LAK": 0.33, "HSE06": 0.34}}, {"nucleus": "¹¹⁵In of atom 14", "is": "a metal with a share of the trapped electrons", "neighbours": "O at 2.17, 2.20, 2.34, 2.41 and 2.56 Å; nearest metal In at 3.03 Å", "from_the_defect_Å": 1.94, "in_the_perfect_film": "O at 2.13, 2.15, 2.15, 2.24, 2.26 and 2.49 Å; nearest metal Zn at 3.09 Å", "moved_from_there_Å": 0.23, "s_electrons_gained_in_r²SCAN": 0.11, "in_the_perfect_film_in_r²SCAN": {"C_Q_MHz": 140, "η": 0.17}, "C_Q_MHz": {"r²SCAN": -190, "LAK": -204, "HSE06": -202}, "η": {"r²SCAN": 0.67, "LAK": 0.63, "HSE06": 0.66}}, {"nucleus": "¹¹⁵In of atom 1", "is": "a metal with a share of the trapped electrons", "neighbours": "O at 2.08, 2.12, 2.17 and 2.59 Å; nearest metal In at 3.03 Å", "from_the_defect_Å": 1.7, "in_the_perfect_film": "O at 2.04, 2.06, 2.14, 2.23 and 2.26 Å; nearest metal Zn at 3.12 Å", "moved_from_there_Å": 0.57, "s_electrons_gained_in_r²SCAN": 0.09, "in_the_perfect_film_in_r²SCAN": {"C_Q_MHz": 339, "η": 0.85}, "C_Q_MHz": {"r²SCAN": 150, "LAK": 159, "HSE06": 162}, "η": {"r²SCAN": 0.2, "LAK": 0.27, "HSE06": 0.22}}], "other_atoms_within_4_Å": {"columns": "the atom (and its neighbours), its distance from the defect in Å, C_Q in MHz in the perfect film in r²SCAN, the same here in r²SCAN, LAK and HSE06, and η here in r²SCAN", "rows": ["Zn 49 (3 O, was 4 O) 2.59 37.4 56.9 57.8 57.3 0.08", "O 108 (InGaZn) 2.66 5.17 5.24 4.74 5.53 0.46", "O 164 (In2Zn2) 2.80 2.14 2.91 2.74 3.04 0.06", "O 156 (In2Ga) 2.88 4.71 5.10 4.82 5.33 0.25", "O 134 (In4) 3.06 -0.84 1.65 1.61 1.75 0.98", "Ga 46 (4 O) 3.16 -20.3 14.8 14.9 15.6 0.82", "O 97 (In2Ga) 3.21 -2.70 -3.27 -2.98 -3.47 0.47", "O 152 (InGa2) 3.24 5.31 4.97 4.68 5.16 0.78", "Ga 43 (4 O) 3.26 -9.8 21.0 20.9 21.8 0.75", "In 22 (5 O) 3.28 202 204 202 214 0.45", "O 132 (InZn3) 3.36 2.76 2.66 2.37 2.82 0.59", "O 126 (In2Ga) 3.44 4.33 4.78 4.46 5.02 0.42", "O 111 (Ga2Zn) 3.56 3.38 -4.47 -4.30 -4.64 0.70", "O 81 (In3) 3.60 3.98 5.12 4.73 5.37 0.28", "O 112 (In2Zn2) 3.62 2.59 2.76 2.53 2.95 0.77", "O 72 (In3Zn) 3.86 3.67 -3.43 -3.14 -3.60 0.96", "Ga 41 (4 O) 3.88 -13.2 -11.0 -11.1 -11.5 0.89", "O 137 (GaZn3) 3.90 -2.82 3.29 3.18 3.38 0.52"]}, "run_times": ["r²SCAN ground state, with core levels and field gradients, in VASP, 2 runs (167 to 168 atoms): 748 to 848 s each on 16 vCPUs (AMD EPYC, Intel Xeon).", "LAK ground state, with core levels and field gradients, in VASP (167 atoms): 884 s on 16 vCPUs (AMD EPYC).", "HSE06 ground state, with core levels and field gradients, in VASP (167 atoms): 2,183 s on 16 vCPUs (AMD EPYC)."]}